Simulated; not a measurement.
{"formula": "SrLaCuTe3", "space_group": "P2_1/m", "property": "electric field gradients and quadrupole couplings", "method": {"name": "r²SCAN+rVV10", "program": "dft", "known_error": "In our tests on 74 crystals, 83 quadrupole couplings of various elements lay typically 10% from the measured ones, and within 25% four times in five, though small ones can be far off."}, "notes": ["The gradients are for atoms at rest. Vzz is the tensor's principal value of largest size. A coupling is the size of eQVzz/h, for the isotope's tabulated quadrupole moment Q (Stone, IAEA, INDC(NDS)-0833, 2021). A site's number counts its element's sites in the structure's order.", "Spin–orbit coupling is left out, which can move the gradients at and beside Te. In our tests it moved some heavy elements' by next to nothing, and Bi's in Bi₂Se₃ by over half.", "The remaining notes are on the crystal's structure and ground state.", "r²SCAN+rVV10 puts Cu's and Ag's filled d levels too high, so such a compound's gap is typically 0.6 to 1.1 eV too narrow, and can close."], "caution": "The crystal's structure or ground state is in some doubt; see the notes after the results.", "values": {"sites": {"Sr": {"Vzz_1e21_V_per_m2": -1.78, "asymmetry": 0.78, "isotope": "87Sr", "quadrupole_coupling_size_MHz": 13.2, "highest_NQR_line_MHz": 2.08}, "La": {"Vzz_1e21_V_per_m2": -1.96, "asymmetry": 0.26, "isotope": "139La", "quadrupole_coupling_size_MHz": 9.78, "highest_NQR_line_MHz": 2.08}, "Cu": {"Vzz_1e21_V_per_m2": 1.4, "asymmetry": 0.09, "Vzz_axis": "towards a neighbouring Te", "isotope": "63Cu", "quadrupole_coupling_size_MHz": 7.45, "highest_NQR_line_MHz": 3.73}, "Te1": {"Vzz_1e21_V_per_m2": 12.5, "asymmetry": 0.25}, "Te2": {"Vzz_1e21_V_per_m2": 3.07, "asymmetry": 0.53}, "Te3": {"Vzz_1e21_V_per_m2": -17.4, "asymmetry": 0.02}}}, "structure": {"cell": {"a": 9.39, "b": 4.413, "c": 9.71, "beta": 101.78}, "sites": [["Sr", "2e", 0.1766, 0.25, 0.2379], ["La", "2e", 0.6719, 0.25, 0.1707], ["Cu", "2e", 0.0771, 0.25, 0.5793], ["Te", "2e", 0.0932, 0.25, 0.8601], ["Te", "2e", 0.575, 0.25, 0.8269], ["Te", "2e", 0.7907, 0.25, 0.4958]], "relaxed_in": "r²SCAN+rVV10", "starting_structure": "a calculated one from the Open Quantum Materials Database"}, "ground_state": {"method": "r²SCAN+rVV10", "program": "dft", "energy_above_hull_meV_per_atom": 62, "magnetic_order": "none"}, "notes_on_the_results": {"notes": ["By Löwdin's projections, Cu's d orbitals hold 9.84 electrons, and dxy + dx²−y² − (dxz + dyz)/2 − dz² is +0.01, with z along the axis of Vzz. These counts move charge from anions to cations, so they compare only between sites with like neighbours, and to about 0.03 electron. A positive imbalance makes Vzz more positive, but uneven p orbitals, which aren't counted, often outweigh it.", "The remaining notes are on the crystal's structure and ground state.", "The crystal's relaxation moved far from the starting structure."]}, "run_times": {"this_property": ["r²SCAN+rVV10 single point with electric field gradients (12 atoms, 100 k-points): 8 s on 16 vCPUs (AMD EPYC).", "r²SCAN+rVV10 single point (12 atoms, 100 k-points): 10 s on 16 vCPUs (AMD EPYC).", "Together these used 4.8 vCPU-minutes."]}}